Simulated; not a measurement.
{"molecule": "SbF4", "what": "The cross section and rate for the ionisation of antimony tetrafluoride by electrons, with its polarisability, in the gas", "formula": "F4Sb", "about": "Each species is calculated as one molecule in vacuum, in its lowest form found. Molecules are chosen to fill series, and some have never been made.", "series": ["The ions of MF4, in the gas", "The ions of SbFₙ, in the gas"], "method": {"structure": "The lowest form found of the neutral, a doublet, from starts that the learned potential OrbMol-v2 proposed. It was relaxed in ωB97X-D3(BJ), in PySCF.", "cross_section": "The binary-encounter-Bethe (BEB) model of Kim and Rudd (Phys. Rev. A 50, 3954), a formula with no fitted constant, on the binding and kinetic energies of Hartree–Fock orbitals from PySCF 2.15.1. Those are in def2-TZVP. The level with the largest share (91%) of the orbital that ωB97X-D3(BJ)'s ion lacks is moved to ωB97M-V's vertical ionisation energy, as is any that lies above that, and the others keep Hartree–Fock's energies, which are often too deep. The rates depend strongly on those levels, so they're rougher than the peak. It's the total over all the ions that a collision gives, but leaves out excitation followed by autoionisation. Orbitals of like energies are listed together. Atoms beyond Ne have that basis uncontracted, and SBKJC core potentials, after Huo and Kim (Chem. Phys. Lett. 319, 576). Ionisation from those cores is left out.", "on_G₀W₀'s_levels": "The same sum, on ωB97X-D3(BJ)'s orbitals in that basis, with their binding energies from PySCF's G₀W₀ (density-fitted, by analytic continuation), and with no level moved. Each estimates a band of the photoelectron spectrum, without spin–orbit coupling, though beyond about 20 eV a real band often breaks up into satellites. Levels that DFT puts deeper than 40 eV only keep DFT's energies, and are marked so. A level's make-up is Löwdin's, in the free atoms' orbitals. Each spin has levels of its own, which only roughly stand for the ion's multiplets.", "dipole_and_polarisability": "ωB97M-V without its VV10 term, in PySCF, with all electrons in x2c-TZVPPall and diffuse functions. The polarisability is the electronic part alone, from the dipole in small static fields."}, "checks_against_measurements": ["On 13 measured peak cross sections of main-group molecules (etchants, CO2 and halides of Si, Ga, Ge and Sn), BEB on Hartree–Fock's levels is off by a mean of 1.54 Å² (20.6%), and it misses the limits that were set beforehand (20% in values, 50% in their differences, and 85% of those with the right sign). Its mean signed error is -9.8%, and its largest is 3.71 Å². Its differences between related molecules are 38% off, and 10 of the 11 that are clearly not zero have the right sign. On those 13, BEB on G₀W₀'s levels is off by 22.7%, and misses the limits too. On 7 more (alcohols, oxides of nitrogen and C2H2), which are too few to judge, the two are off by 12.5% and 20.6%, or 16.1% and 19.5% with a rough value for SiMe4.", "The rates, and the cross sections away from the peak, aren't checked.", "On 240 measured photoelectron bands up to 20 eV, of 50 small closed-shell molecules with no metal (matched in order), G₀W₀ is off by a mean of 0.24 eV (1.6%) and at most 1.0 eV, which passes the limit of 3% that was set beforehand. On 58 measured first bands of closed shells, many with heavy atoms, G₀W₀ is off by a mean of 0.15 eV (1.3%) and at most 0.5 eV, which passes the limit of 3% that was set beforehand. Radicals' aren't checked.", "On 16 measured polarisabilities (of hydrides, halides, three metallocenes and OsO4), ωB97M-V is off by a mean of 0.31 Å³ (3.6%), which passes the limit of 6% that was set beforehand, as do its trends. It had no case like this one, so this counts as unchecked."], "vertical_ionisation_energy_eV": {"ωB97M-V": 11.47, "PBE0-D3(BJ)": 11.46, "r²SCAN-D4": 11.32, "B2GP-PLYP-D3(BJ)": 11.34, "CCSD(T)": 11.17}, "Hartree–Fock_orbitals_[binding_eV,kinetic_eV,electrons]": [[12.8, 47.9, 1, "moved to the ionisation energy"], [17.2, 76.1, 2], [17.9, 85.2, 6], [18.2, 85.3, 4], [18.9, 80.0, 5], [19.5, 72.5, 2], [20.0, 73.7, 2], [20.9, 76.5, 1], [22.7, 57.1, 1], [23.8, 54.0, 1], [42.4, 103.7, 2], [43.6, 104.5, 5], [44.3, 99.0, 1], [716.2, 1013.5, 8]], "BEB_cross_section_Å²": {"12 eV": 0.0193, "15 eV": 0.134, "20 eV": 0.584, "30 eV": 2.65, "50 eV": 5.02, "70 eV": 6.08, "100 eV": 6.61, "200 eV": 6.13, "500 eV": 4.08, "1000 eV": 2.61}, "its_peak": {"eV": 116, "Å²": 6.65}, "BEB_rate_coefficient_for_Maxwellian_electrons_m³_per_s": {"kT = 2 eV": {"value": 2.2e-17, "with_the_methods'_highest_and_lowest_ionisation_energies": [2.2e-17, 2.5e-17]}, "kT = 3 eV": {"value": 2.7e-16, "with_the_methods'_highest_and_lowest_ionisation_energies": [2.7e-16, 3e-16]}, "kT = 5 eV": {"value": 3e-15, "with_the_methods'_highest_and_lowest_ionisation_energies": [3e-15, 3.1e-15]}, "kT = 10 eV": {"value": 2.5e-14, "with_the_methods'_highest_and_lowest_ionisation_energies": [2.5e-14, 2.5e-14]}}, "on_G₀W₀'s_levels": {"G₀W₀_levels_[binding_eV,kinetic_eV,electrons,make-up]": [[11.6, 59.3, 1, "44% F 2p, 35% Sb 5s"], [15.4, 87.3, 6, "99% F 2p"], [15.8, 84.7, 6, "98% F 2p"], [16.3, 81.4, 4, "99% F 2p"], [17.0, 69.7, 1, "83% F 2p"], [17.6, 72.0, 4, "84% F 2p"], [18.1, 74.8, 1, "87% F 2p"], [20.7, 54.8, 1, "56% F 2p, 32% Sb 5s"], [21.3, 51.7, 1, "51% F 2p, 37% Sb 5s"], [36.4, 106.3, 3, "93% F 2s"], [37.3, 103.6, 4, "89% F 2s"], [37.9, 96.8, 1, "84% F 2s"], [674.4, 1012.9, 8, "100% F 1s", "DFT's"]], "BEB_cross_section_Å²": {"12 eV": 0.0116, "15 eV": 0.108, "20 eV": 1.23, "30 eV": 3.74, "50 eV": 6.43, "70 eV": 7.55, "100 eV": 8.03, "200 eV": 7.29, "500 eV": 4.78, "1000 eV": 3.03}, "its_peak": {"eV": 108, "Å²": 8.05}, "BEB_rate_coefficient_for_Maxwellian_electrons_m³_per_s": {"kT = 2 eV": 2.9e-17, "kT = 3 eV": 4.3e-16, "kT = 5 eV": 4.6e-15, "kT = 10 eV": 3.5e-14}, "agreement": "Its first level, at 11.61 eV, is 1% above ωB97M-V's vertical ionisation energy. Its peak is 21% above that on Hartree–Fock's levels, and its rate at kT = 3 eV is 57% above theirs."}, "in_ωB97M-V": {"dipole_moment_D": 2.1, "mean_polarisability_Å³": 5.98}, "atoms_in_ωB97X-D3(BJ)_Å": "Sb 0.000 0.000 0.000; F 0.026 -1.849 -0.534; F 0.421 1.867 0.200; F -0.128 -0.348 1.826; F -1.802 0.270 -0.388", "run_times": ["ωB97X-D3(BJ) relaxations of a neutral species, with its vibrations, and its single points in four functionals and with spin–orbit coupling, and its ions at that structure, its Hartree–Fock orbitals and its dipole in small fields, in PySCF (5 atoms): 412 s on 4 vCPUs (AMD EPYC).", "ωB97X-D3(BJ) single points of a neutral and its cation, with the neutral's Hartree–Fock orbitals and G0W0 levels, in PySCF (5 atoms): 51 s on 4 vCPUs (AMD EPYC)."]}